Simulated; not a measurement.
{"formula": "PbBi2S4", "space_group": "Pnma", "property": "relaxed structure and ground state", "method": {"name": "revPBE", "program": "dft", "in_general": "The crystal is relaxed with density functional theory in a plane-wave PAW code, using revPBE, a GGA functional, with spin. DFT starts from a learned potential's guess (PET-MAD or PET-OMat) where that lies near the starting structure, and from the starting structure too where the guess goes far. A few collinear magnetic orders are tried wherever a moment survives, and the relaxation keeps the starting symmetry unless such an order lowers it. All this is at 0 K, for perfectly ordered crystals, without zero-point energy, spin–orbit coupling, a Hubbard U or long-range dispersion forces.", "caveats": ["Spin–orbit coupling, which is left out, may narrow or close this gap. In our tests on 266 insulators with bismuth, pooled over methods from PBE and r²SCAN to hybrids and G₀W₀, it took 0.45 eV off the gap in the median, and up to 1.7."]}, "structure": {"cell": {"a": 12.755, "b": 4.093, "c": 15.119}, "sites": [["Pb", "4c", 0.2074, 0.25, 0.1778], ["Bi", "4c", 0.0787, 0.25, 0.902], ["Bi", "4c", 0.0544, 0.25, 0.3919], ["S", "4c", -0.0106, 0.25, 0.2116], ["S", "4c", 0.0859, 0.25, 0.5791], ["S", "4c", 0.2924, 0.25, 0.8168], ["S", "4c", 0.3771, 0.25, 0.5318]], "relaxed_in": "revPBE", "starting_structure": "a measured one from the Crystallography Open Database", "before_relaxation": {"space_group": "Pnma", "cell": {"a": 11.802, "b": 4.076, "c": 14.569}, "sites": [["Pb", "4c", 0.2467, 0.25, 0.1526], ["Bi", "4c", 0.0681, 0.25, 0.8906], ["Bi", "4c", 0.1019, 0.25, 0.4053], ["S", "4c", 0.0174, 0.25, 0.2117], ["S", "4c", 0.0532, 0.25, 0.5931], ["S", "4c", 0.2587, 0.25, 0.7972], ["S", "4c", 0.3356, 0.25, 0.5161]]}}, "values": {"volume_Å3_per_atom": 28.19, "density_g_per_cm3": 6.34, "formation_energy_eV_per_atom": -0.37, "band_gap_eV": 1.19, "least_direct_gap_eV": 1.37, "magnetic_order": "none"}, "measured": ["The calculation began from the structure of COD 9010916 (Olsen et al., Physics and Chemistry of Minerals, 2007, doi:10.1007/s00269-007-0163-9)."], "notes_on_the_results": {"notes": ["Relaxed PbBi₂S₄: space group Pnma, 28 atoms in the primitive cell, 28.19 Å³ per atom, 6.34 g/cm³", "Neighbours: Pb has 5 S (1 at 2.83, 2 at 2.93 and 2 at 3.20 Å) [2 more S at 3.66 Å]. Bi1 and Bi2 have 6 S at 2.75 to 3.05 Å [BiS₆ octahedron, uneven bonds, angles 80 to 106°]. S1 has 3 Bi (2 at 2.81 and 1 at 2.85 Å) and 1 Pb at 2.83 Å. S2 has 3 Bi (2 at 2.75 and 1 at 2.86 Å). S3 has 2 Pb at 2.93 Å and 3 Bi (1 at 3.01 and 2 at 3.05 Å). S4 has 3 Bi (1 at 2.76 and 2 at 2.89 Å) and 2 Pb at 3.20 Å. The shortest Pb–Bi distance is 3.78 Å.", "DFT ends in this structure both from the starting structure and from a learned potential's guess.", "Formation energy: −0.370 eV per atom, from fcc Pb (space group Fm-3m), rhombohedral Bi (space group R-3m) and orthorhombic S₈ (space group Fddd).", "Magnetism: no moments survive from a start with parallel spins.", "Band gap (revPBE): 1.19 eV, indirect, from a point near k = (0, 0.4, 0) to the zone-boundary point k = (0, 0, 0.5). The least direct gap is 1.37 eV, at the zone-boundary point k = (0, 0, 0.5). Spin–orbit coupling, which is left out, may narrow or close this gap. In our tests on 266 insulators with bismuth, pooled over methods from PBE and r²SCAN to hybrids and G₀W₀, it took 0.45 eV off the gap in the median, and up to 1.7. Here k is in the reciprocal axes of the conventional cell."]}, "run_times": {"this_calculation": ["The learned potential PET-MAD, first guess at the structure, which DFT may not use (28 atoms): 10 s on 4 vCPUs (AMD EPYC).", "revPBE single point, 2 runs (28 atoms, 12 k-points, spin-polarised): 71 to 72 s each on 4 vCPUs (Intel Xeon).", "revPBE relaxation, 4 runs (28 atoms): from 57 s (8 k-points, 6 steps) to 1.8 min (12 k-points, 9 steps) on 4 vCPUs (Intel Xeon), summing to 5.5 min.", "revPBE relaxation (28 atoms, 60 k-points, 6 steps): 19 s on 16 vCPUs (AMD EPYC).", "revPBE single point with band energies (28 atoms, 12 k-points, bands at 46 k-points): 13 s on 16 vCPUs (AMD EPYC).", "revPBE single point with band energies (28 atoms, 12 k-points, bands at 11 k-points): 32 s on 4 vCPUs (Intel Xeon).", "Together these used 43 vCPU-minutes."]}}